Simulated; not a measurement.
{"formula": "BeO", "space_group": "P6_3mc", "property": "the elastic constants, and the bulk, shear and Young's moduli", "method": {"name": "small strains, starting from the crystal as relaxed in RPBE", "program": "our DFT code", "run_in": "RPBE", "as_run": ["Our DFT code strained the relaxed crystal, in RPBE."], "in_general": "The cell is strained slightly along each independent direction, its atoms are relaxed, and the elastic constants are read from the stresses, in the ground state's own method and magnetic order. The moduli are Hill's means for a dense polycrystal at 0 K. They say how a perfect crystal gives at first, and nothing of when it yields or breaks. Our DFT code, VASP or ABINIT gives the forces and stresses, and our own scripts fit the constants to them. Outside our DFT code they also relax the atoms, and they correct VASP's stress for its cutoff."}, "notes": ["Our DFT code strained the relaxed crystal, in RPBE."], "structure": {"cell": {"a": 2.734, "c": 4.439}, "sites": [["Be", "2b", "1/3", "2/3", 0], ["O", "2b", "1/3", "2/3", 0.378]], "relaxed_in": "RPBE", "starting_structure": "a measured one from the Crystallography Open Database"}, "values": {"bulk_modulus_in_GPa": 199, "shear_modulus_in_GPa": 149, "Young's_modulus_in_GPa": 357}, "notes_on_the_results": {"notes": ["Elastic constants in GPa (atoms relaxed under strains of about 1%, x along a and y in the plane of a and b): C₁₁ = 410, C₁₂ = 109, C₁₃ = 77.7, C₃₃ = 439, C₄₄ = 133.", "A polycrystal, by Hill's mean: bulk modulus 199 GPa, shear modulus 149 GPa, Young's modulus 357 GPa, Poisson's ratio 0.20."]}, "run_times": {"this_calculation": ["Our DFT code, RPBE relaxation in a fixed cell for the elastic constants, 4 runs (4 atoms, 847 k-points): from 3 s (3 steps) to 17 s (4 steps) on 4 vCPUs (Intel Xeon), summing to 39 s."]}}